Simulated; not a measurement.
{"formula": "ZrSiS", "space_group": "P4/nmm", "property": "the thermal expansion, the Grüneisen parameter, and the volume and bulk modulus when warm", "method": {"name": "quasi-harmonic phonons, starting from the crystal as relaxed in r²SCAN", "program": "The DFT code; the learned potential PET-OMAD; the learned potential PET-MAD; the learned potential PET-OMat", "settings": {"functional": "PBEsol", "axes": false}, "run_in": "PBEsol", "by_quantity": ["bulk modulus: PBEsol, Reuss's bound at 300 K, on the crystal relaxed again in that", "Grüneisen parameter: PBEsol, quasi-harmonic to first order, at 300 K, on the crystal relaxed again in that", "heat capacity: PBEsol, quasi-harmonic to first order, at constant pressure, with the electrons' part, if any, at 300 K, on the crystal relaxed again in that", "linear thermal expansion: PBEsol, quasi-harmonic to first order, at 300 K, on the crystal relaxed again in that; a mean over directions", "mean linear thermal expansion: PBEsol, quasi-harmonic to first order, on the crystal relaxed again in that; a mean over directions"], "in_general": "Phonons at a few wavevectors are calculated with the crystal pulled and pushed, after relaxing it in the chosen functional. Grüneisen's relation gives the expansion, at the volume of 0 K. Further anharmonicity and magnetic disorder are left out. For 50 simple crystals at 300 K, PBEsol and r²SCAN were typically 5–10% off measurement, and one time in ten a quarter off (Adachi, 2009; Corruccini and Gniewek, 1961; others). The DFT code gives the forces and stresses. Our own scripts take the compliance and the phonons by finite differences, and sum over the modes. Learned potentials, on structures that they relaxed, usually guide the choice of wavevectors and swelling.", "caveats": ["Learned potentials only chose its wavevectors and screened its stability.", "This first-order formula was chosen here over the full quasi-harmonic one because it matched measured expansions better, and this crystal may have been among those compared."]}, "structure": {"origin_choice": 2, "cell": {"a": 3.549, "c": 8.145}, "sites": [["Zr", "2c", 0.25, 0.25, 0.2684], ["Si", "2a", 0.75, 0.25, 0], ["S", "2c", 0.25, 0.25, 0.6228]], "relaxed_in": "r²SCAN", "starting_structure": "a measured one from the Crystallography Open Database"}, "values": {"mean_linear_thermal_expansion_at_300_K_by_PBEsol_in_10⁻⁶/K": 8.1, "mean_linear_thermal_expansion_from_300_to_1000_K_by_PBEsol_in_10⁻⁶/K": 8.9, "mean_Grüneisen_parameter_at_300_K_by_PBEsol": 1.52, "thermal_pressure_coefficient_at_300_K_by_PBEsol_in_MPa/K": 3.33, "Reuss_bulk_modulus_at_300_K_by_PBEsol_in_GPa": "135.4 (and 140.7 at 0 K without vibrations)", "heat_capacity_at_constant_pressure_at_300_K_by_PBEsol_in_J/(K·mol_of_atoms)": 22.2, "volume_at_300_K_with_vibrations_by_PBEsol_in_Å³_per_atom": "16.73 (and 16.57 without them)", "mean_linear_thermal_expansion_at_300_K_in_the_full_quasi-harmonic_approximation_by_PBEsol_in_10⁻⁶/K": 8.4, "share_of_the_positive_part_of_the_expansion_at_300_K_that_modes_with_a_negative_Grüneisen_parameter_cancel_by_PBEsol_in_%": 0}, "notes_on_the_results": {"notes": ["Thermal expansion, quasi-harmonic to first order, in the DFT code with PBEsol, after relaxing the crystal again in that method, to 16.57 Å³ per atom. The phonons are frozen waves at 3 special wavevectors, in supercells of up to 12 atoms, with the crystal pulled and pushed by up to 0.8%. The wavevectors were chosen by the learned potentials PET-OMAD and PET-MAD, which give 7.7 and 8.6 × 10⁻⁶/K for the mean coefficient, on structures that the potentials relaxed and DFT didn't. In our tests such a set typically missed a denser one's mean coefficient by 1%, and one time in ten by 4%.", "At 300 K the mean linear coefficient is 8.1 × 10⁻⁶/K. The mean coefficient is 3.5 at 100 K, 6.9 at 200 K, 8.6 at 400 K, 8.8 at 500 K, 9.0 at 700 K, 9.2 at 1000 K and 9.2 at 1300 K, and averages 8.9 from 300 to 1000 K. The modes and the stiffness are kept as at 0 K, so a real crystal's coefficient usually rises further when hot.", "At 300 K the coefficient is the mean Grüneisen parameter, 1.52, times the heat capacity, 2.19 J/(K cm³), over three times the bulk modulus, 137.8 GPa by Reuss's bound, all at the volume that zero-point motion gives at 0 K. The first two multiply to the thermal pressure coefficient, by which the pressure rises at fixed volume: 3.33 MPa/K. The full quasi-harmonic approximation, which lets the crystal soften as it swells and here, as a simplification, takes each frequency as a straight line in the strain, gives 8.4 × 10⁻⁶/K, which is no surer.", "The lowest third of the modes, at 161 cm⁻¹ on average and with 69% of their kinetic energy on Zr, have a Grüneisen parameter of 1.32, and add 2.5 × 10⁻⁶/K to the mean coefficient. For the middle third (267 cm⁻¹, 59% on S) those are 1.73 and 3.0, and for the highest (341 cm⁻¹, 62% on Si) 1.55 and 2.5. In our test, a finer set of wavevectors typically moved such a parameter by under 0.1, but by up to 0.4, and a frequency by up to 6%. No mode at these wavevectors has a negative Grüneisen parameter.", "Zero-point motion changes the static crystal's volume by +0.52%, and warming to 300 K by a further +0.43%, which makes 16.73 Å³ per atom. That takes the bulk modulus from the static crystal's 140.7 GPa to 135.4. The heat capacity at 300 K is 22.0 J/(K·mol of atoms) at constant volume, and 22.2 at constant pressure. Of each, 0.1 is the electrons'.", "The calculated modes' frequencies follow, in cm⁻¹ at the volume of 0 K, with each one's Grüneisen parameter under an even pressure in brackets. At Z, which stands for 25.0% of the zone: 2 × 73 (0.99), 2 × 98 (1.09), 113 (4.16), 154 (1.30), 2 × 205 (1.18), 2 × 278 (2.04), 280 (1.32), 287 (1.96), 302 (0.95), 2 × 323 (1.87), 344 (1.35), 2 × 361 (1.95). At R, which stands for 50.0% of the zone: 2 × 158 (1.17), 2 × 178 (1.78), 2 × 217 (1.67), 2 × 239 (1.79), 2 × 278 (1.79), 2 × 316 (1.44), 2 × 318 (1.32), 2 × 330 (1.63), 2 × 358 (1.32). At A, which stands for 25.0% of the zone: 2 × 175 (1.00), 2 × 177 (0.85), 2 × 192 (1.37), 2 × 202 (0.68), 2 × 264 (2.03), 2 × 298 (1.26), 2 × 304 (2.09), 2 × 341 (1.75), 2 × 409 (1.72).", "In DFT the crystal is stable at the wavevectors that were calculated, near the volume that zero-point motion gives it, and hasn't been tested elsewhere. The electrons are smeared by 0.25 eV, which can hide an instability that comes from states near the Fermi level. The crystal is stable throughout the zone in the learned potentials PET-OMAD, PET-MAD and PET-OMat, on structures that the potentials relaxed and DFT didn't. Left out are defects, melting and other changes of phase, and any anharmonicity beyond the modes' shift with strain."], "on_the_method": {"caveats": ["The wavevectors were chosen by the learned potentials PET-OMAD and PET-MAD, which give 7.7 and 8.6 × 10⁻⁶/K for the mean coefficient, on structures that the potentials relaxed and DFT didn't. In our tests such a set typically missed a denser one's mean coefficient by 1%, and one time in ten by 4%.", "For the middle third (267 cm⁻¹, 59% on S) those are 1.73 and 3.0, and for the highest (341 cm⁻¹, 62% on Si) 1.55 and 2.5. In our test, a finer set of wavevectors typically moved such a parameter by under 0.1, but by up to 0.4, and a frequency by up to 6%."]}}, "run_times": {"this_calculation": ["PBEsol single point, 30 runs: from 2 s (6 atoms, 100 k-points) to 41 s (12 atoms, 168 k-points) on 4 vCPUs (Intel Xeon), summing to 10 min.", "PBEsol relaxation (6 atoms, 384 k-points, 6 steps): 21 s on 4 vCPUs (Intel Xeon).", "The learned potential PET-OMAD, relaxation, and quasi-harmonic phonons in supercells (6-atom unit cell): 54 s on 4 vCPUs (AMD EPYC).", "The learned potential PET-MAD, relaxation, and quasi-harmonic phonons in supercells (6-atom unit cell): 78 s on 4 vCPUs (AMD EPYC).", "The learned potential PET-OMat, relaxation, and quasi-harmonic phonons in supercells (6-atom unit cell): 56 s on 4 vCPUs (AMD EPYC).", "Together these used 55 vCPU-minutes."]}}